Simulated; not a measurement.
{"formula": "La2Cu3Ga5", "space_group": "P-4m2", "property": "orbital make-up of the electronic states", "method": {"name": "r²SCAN, with Löwdin's projections of the states", "program": "our DFT code", "known_error": "In our tests on 61 crystals, our DFT code and VASP agreed within 0.05 eV on a centre and 1 point on a share nine times in ten, but another choice of orbitals often changes a share by 10 to 60% of itself, and typically moves a centre by 0.1 eV, or by 0.3 for an early metal's d and 0.7 for a metal's p."}, "notes": ["Our DFT code projects the states on free atoms' orbitals, made orthogonal by Löwdin's method, and our own script averages over energy, so counts and shares are approximate.", "A shell's centre is the mean energy of the middle 80% of its filled states, over all its element's atoms, and its marks are the means around their 10% and 90% points. Its count includes its share of the bonds, so a formally empty shell has one too.", "Energies are from the Fermi level, and states are counted down to −12 eV, or −17 for La 5d, Ga 4s and Ga 4p. A shell may have gaps between its marks, so its centre is a mean and needn't be a level. Weight in a distant band can pull a mark far out, and the centre too.", "Densities of states are of both spins, and are converged to about 5%, except beside narrow peaks and in dips. Those at the Fermi level are averaged over about 0.1 eV, so beside a steep edge they take in its tail.", "The rest of the states lies in shells that aren't named, such as most elements' outer s, or in no orbital, as between the atoms. Most metals' empty p shells aren't projected on, so their neighbours' counts and shares take in part of that weight.", "The d shell of La is wide enough to take in part of the neighbours' states, so its weight in the filled states and at the Fermi level can be too high.", "The f shell of La is empty in the free atom, so its count is mixed in from other states, and its weight in the filled states and at the Fermi level depends much on the projection."], "values": {"filled_shells": {"La 5d": {"electrons_per_atom": 2.2, "centre_eV": -2.5, "lower_mark_eV": -6.7, "upper_mark_eV": -0.4}, "La 4f": {"electrons_per_atom": 0.2, "centre_eV": -1.75, "lower_mark_eV": -4.6, "upper_mark_eV": -0.2}, "Cu 3d": {"electrons_per_atom": 9.7, "centre_eV": -3.22, "lower_mark_eV": -4.0, "upper_mark_eV": -2.1}, "Ga 4s": {"electrons_per_atom": 1.1, "centre_eV": -6.47, "lower_mark_eV": -9.6, "upper_mark_eV": -2.2}, "Ga 4p": {"electrons_per_atom": 2.2, "centre_eV": -3.13, "lower_mark_eV": -7.6, "upper_mark_eV": -0.7}}, "states_at_the_fermi_level_per_eV_per_atom": 0.38, "mean_states_per_eV_per_atom_in_ranges_from_the_fermi_level": {"−1.5 to 0 eV": 0.43, "−0.3 to 0 eV": 0.34, "0 to 0.3 eV": 0.46, "0 to 1.5 eV": 0.4}, "shares_at_the_fermi_level_percent": {"La 5d": 35, "Ga 4p": 35, "Cu 3d": 8, "Ga 4s": 7, "La 4f": 5, "the rest": 10}, "states_at_the_fermi_level_per_eV_per_atom_of_its_element": {"La 5d": 0.67, "La 4f": 0.097, "Cu 3d": 0.1, "Ga 4s": 0.057, "Ga 4p": 0.26}}, "structure": {"cell": {"a": 4.336, "c": 10.038}, "sites": [["La", "2g", 0, 0.5, 0.2365], ["Cu", "1a", 0, 0, 0], ["Cu", "2g", 0, 0.5, 0.8882], ["Ga", "1b", 0.5, 0.5, 0], ["Ga", "1c", 0.5, 0.5, 0.5], ["Ga", "1d", 0, 0, 0.5], ["Ga", "2g", 0, 0.5, 0.6497]], "relaxed_in": "r²SCAN", "starting_structure": "a calculated one from the Alexandria database"}, "ground_state": {"method": "r²SCAN", "program": "our DFT code", "energy_above_hull_meV_per_atom": 74, "magnetic_order": "none"}, "notes_on_the_results": {"notes": ["Within 1.5 eV of the Fermi level the density of states, per eV and atom and averaged over about 0.1 eV, is highest (0.63) at +0.30 eV. It stays above half of that from −0.18 to +0.68 eV. Within 1.5 eV of the Fermi level it is lowest (0.29) at +0.90 eV.", "The remaining notes are on the crystal's structure and ground state.", "Another structure of this formula, one from Alexandria in space group Ibam, lies 74 meV per atom below the crystal."]}, "run_times": {"this_property": ["Our DFT code, r²SCAN single point with density of states (10 atoms, 256 k-points, 1,575-point k-mesh for the density of states): 52 s on 16 vCPUs (Intel Xeon)."]}}